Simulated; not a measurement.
{"formula": "Na2HgO2", "space_group": "I4/mmm", "property": "point defect", "of": {"defect": "interstitial H"}, "method": {"name": "r²SCAN supercell at one k-point, searched from several starting structures in PBEsol, corrected for its size, and set against HSE06's band edges", "program": "VASP 6.6.1, with our DFT code for the band edges and the permittivity, and pydefect 0.10.1 for the correction"}, "notes": ["Charges from +1 to −1 were calculated, in a supercell of 60 atoms whose images lie 9.8 Å apart. There, at one mean-value k-point, away from Γ, VASP relaxed ten defect structures with PBEsol, and then, with r²SCAN, the best at each charge that the defect held. A relaxation stops, often at its first step in the second functional, once it is predicted to gain under 4 meV more in the first or 8 meV in the second, and that gain is counted. One that runs out of steps may have up to 50 meV left. The size correction (after Kumagai and Oba) uses a static permittivity of 5.8 to 7.3 by axis.", "Only its likeliest places were calculated, so a lower one may have been missed. Only the nearest neighbours are listed, so longer bonds may be left out. HSE06 often makes so wide a gap too narrow, by a few tenths of an eV or, in the widest, by over 2 eV, so levels may lie further from one edge or both than is given, and one just inside the true gap may be missed. The edges' error also passes into the formation energies of charged states, and of those with a shallow or localised carrier.", "The remaining notes are on the crystal's structure and ground state.", "The gap in r²SCAN is typically 20 to 30% too narrow, by our tests."], "caution": "Some of these results are doubtful; see the notes after them.", "values": {"host_band_gap_eV": 2.96, "stable_charges": [1, 0], "further_charges_may_be_stable": true, "transition_levels": [{"charges": "+1/0", "above_valence_band_eV": null, "below_conduction_band_eV": null}], "formation_energy_with_fermi_level_at_valence_band_top_eV": {"+1": -0.75, "0": null, "-1": 4.06}, "formation_energy_with_fermi_level_in_mid_gap_eV": 0.72, "growth_for_these_energies": {"favours_the_defect": "most", "chemical_potentials_from_elements_at_0_K_eV": {"H": -1.3}, "in_equilibrium_with": ["elemental Hg", "solid NaOH from the Materials Project"]}, "unpaired_electrons": {"+1": 0, "0": 1}}, "structure": {"cell": {"a": 3.388, "c": 13.296}, "sites": [["Na", "4e", 0, 0, 0.3229], ["Hg", "2a", 0, 0, 0], ["O", "4e", 0, 0, 0.1487]], "relaxed_in": "r²SCAN", "starting_structure": "a measured one from the Crystallography Open Database"}, "ground_state": {"method": "r²SCAN", "program": "our DFT code", "energy_above_hull_meV_per_atom": 0, "magnetic_order": "none"}, "notes_on_the_results": {"notes": ["Aligned by the mean electrostatic potential, HSE06's valence-band top lies 0.75 eV below r²SCAN's, and its conduction-band bottom 0.11 eV above r²SCAN's, whose gap is 2.09 eV with the supercell's settings. These values leave out spin–orbit coupling, which narrows the ground state's gap by 0.09 eV. Unless it is said below, a deep level stays put while those edges move, so its depth changes by that edge's shift.", "It isn't known whether the defect can turn negative.", "At a charge of +1, it has 1 O at 1.05 Å. At a charge of 0 the defect has the localised electron. 32% of its orbital is on one Hg, with 42% in all on two O nearby. The Hg's 2 bonds to O, of 1.96 to 2.05 Å, lengthen by between 0.15 and 0.29 Å. The angle between those two bonds closes from 175° to 155°.", "At a charge of −1 it or the atoms near it can rearrange, but the best such structure that was found misses being stable by 0.19 eV where it comes nearest: it has 1 O at 0.98 Å, and one Hg atom has moved 0.9 Å away from it.", "From H₂ gas at 1000 K and 1 bar, whatever else that would form, H⁺ costs −1.34 eV with the Fermi level at the valence-band top.", "The following capture's numbers are only for information, and aren't settled, since the energy of one of its two charges isn't. At a charge of 0 the defect can capture a hole from the valence-band top, which frees 1.67 eV. The atoms then move, by 5.6 amu^½ Å in mass-weighted distance, and give 0.99 eV to phonons, so the emission peaks at 0.68 eV. Of that relaxation, 0.19 eV is the correction for the cell's size, mostly for the ions' polarisation beyond it. The motion and its forces are only those within the cell. By the forces that set off that motion, the phonons' mean energy is 53 meV, and so the Huang–Rhys factor is 19. That makes the band 0.54 eV wide at half its height in the cold, and 0.61 eV at 300 K. The two states' parabolas cross 0.12 eV up, which is the classical barrier to capture without light. Any error in HSE06's gap passes into these energies.", "In r²SCAN the lowest state at a charge of −1 came from the proton's own structure, and lies 0.41 eV below the best from the other starting structures. From +1 to that state the H stays bonded to O, and one Hg–O bond lengthens from 2.05 to 2.59 Å.", "At a charge of 0 the electron is loosely trapped. In our tests such ones came out up to 1.1 eV deeper than in HSE06, so that charge's energy and levels aren't settled.", "These numbers aren't settled, and are only for information. With the Fermi level at the valence-band top, the formation energy came out at 0.92 eV at a charge of 0. A localised carrier's energy is from an orbital of the distorted cell without it, and moves with its band edge from r²SCAN to HSE06. Counted from the valence-band top, the runs put the level (+1/0) at 1.67 eV.", "H₂ and O₂ are taken as no richer than at 1000 K and 1 bar, and all else is at 0 K. Steam and hydrogen's other gaseous compounds are counted only as solids at 0 K, so in a crystal that hydrogen reduces easily the true formation energy is higher. With the Fermi level less than 0.75 eV above the valence-band top its energy is below zero, so it would form until it had pushed the Fermi level back.", "The remaining notes are on the crystal's structure and ground state.", "Learned potentials relaxed some other structures of this formula and put them higher, and DFT didn't calculate them, so one may still be lower."], "on_the_method": {"known_error": "This sort of defect wasn't checked systematically, but donors' levels deeper than 0.1 eV were 0.4 eV from measured ones on average, and anion vacancies' 0.6 eV; formation energies were 0.5 eV off for Schottky and Frenkel pairs, nearly all in halides, and a like calculation of neutral oxygen vacancies was 0.8 eV off."}}, "run_times": {"this_property": ["Our DFT code, r²SCAN single point (5 atoms, 147 k-points): 3 s on 4 vCPUs (AMD EPYC).", "Our DFT code, HSE06 single point with band energies, 2 runs (5 atoms, 147 k-points): 14 s (bands at 1 k-point) and 19 s (bands at 2 k-points) on 16 vCPUs (AMD EPYC).", "Our DFT code, r²SCAN single point with band energies (5 atoms, 243 k-points, bands at 4 k-points): 5 s on 4 vCPUs (AMD EPYC).", "Our DFT code, r²SCAN DFPT Γ-point phonons, permittivity and Born charges with their ground state (5 atoms, 243 k-points, further k-points of its own for the field's response): 24 s on 4 vCPUs (AMD EPYC).", "pydefect, finite-size charge corrections, 16 runs: 2 to 3 s each on 4 vCPUs (AMD EPYC), summing to 42 s.", "Its runs, timed or not, include those on the perfect crystal, and any on an element, but not those behind its hull of competing phases."]}}